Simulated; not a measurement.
{"material": "GaN with Sc on 50% of the cation sites, as a (0001) film at 0% biaxial strain", "series": ["GaN with n Sc on cation sites, in a cell of 48 formula units, as a film at 0% strain: the number n changes", "GaN with 24 Sc on cation sites, in a cell of 48 formula units, as a film: the strain changes"], "method": "Plane-wave PAW DFT in our DFT code, with static nuclei, in a neutral periodic cell of 48 formula units, Ga24Sc24N48. Structures were searched with the learned potential PET-MAD, which also proposed the steps, and relaxed on r²SCAN+rVV10's forces at the k-point (¼, ¼, ¼). Values in r²SCAN, PBEsol and LDA are each relaxed again in that functional, on its own lattice, and HSE06's are single points on the r²SCAN+rVV10 structures. Energies, gaps and charges are taken on four k-points that include Γ, after a search for lower electronic states, which also tries spin in the main method, and in the others if the gap is narrow. A gap is between the last filled and the first empty level there, a defect's included. The smooth cutoff is centred at 570 eV, or 510 eV in HSE06. The film is a bulk cell with no surfaces, whose plane is held at this strain from the same composition's stress-free wurtzite phase (positive is tensile). Its height is free. The cations are in one fixed quasi-random arrangement. Coordinations are Hoppe's effective ones, with their weighted bond lengths. The layered structure is the wurtzite's own cell, relaxed with each column's mean buckling held at zero, so it needn't be a minimum. Two cells' levels are lined up by the mean electrostatic potential at their N atoms. There is no vibrational, surface or interface energy.", "known_errors": ["The checks against measurements give mean differences, for r²SCAN+rVV10 unless another method is named. Our marks were set beforehand. A value's is in brackets, and changes between compositions or stresses have to be within 50% of their size, with 80% going the right way.", "The lattice constant a, against AlScN and GaScN films: 0.8% off on 13 values (mark 1%); the changes are 31% off; 9 of 9 go the right way. This met our marks.", "The ratio c/a, against AlScN, AlBN, GaScN and ZnMgO films: 0.9% off on 20 values (mark 1.5%); the changes are 33% off; 12 of 12 go the right way. This met our marks.", "The HSE06 gap, against AlScN, AlBN, AlYN and ZnMgO films: 12% off on 13 values (mark 10%); the changes are 39% off; 7 of 8 go the right way. This missed our marks.", "The dopant's share past which rock salt is lower than wurtzite, against where it first appears in films: 33% off on 4 values (mark 25%). This missed our marks. It's 49% against 35 to 40% in AlScN, 37% against 58% in ZnMgO, and 19% against 30% in AlCrN.", "Other dopants weren't checked, nor the effects of vacancies or strain.", "VASP's r²SCAN+rVV10 differs by 1% on 7 energies (of 339 meV per formula unit on average).", "In undoped crystals, on 33 energies (of 350 meV per formula unit on average), the differences from the RPA are 3% for r²SCAN+rVV10, 5% for r²SCAN, 9% for PBEsol, 6% for LDA and 4% for HSE06.", "A doped cell's stress-free phases are searched twice, the second time harder. So a lower form may remain.", "Another quasi-random arrangement of the dopants changed 36 energies between phases by 5% on average, and 27 meV per formula unit at most."], "energy_over_the_wurtzite_phase_meV_per_formula_unit": {"layered hexagonal (held flat)": {"r²SCAN+rVV10": 172.9, "r²SCAN": 188.7, "PBEsol": 157.8, "LDA": 146.3, "HSE06": 183.3, "methods_agree_on_the_sign": "yes"}}, "lowest_of_these": {"r²SCAN+rVV10": "wurtzite", "r²SCAN": "wurtzite", "PBEsol": "wurtzite", "LDA": "wurtzite", "HSE06": "wurtzite"}, "changes": {"from": "GaN with Sc on 50% of the cation sites, stress-free", "the layered hexagonal (held flat) phase's energy over the wurtzite phase's, in meV per formula unit": {"r²SCAN+rVV10": 94.2, "r²SCAN": 98.1, "PBEsol": 93.5, "LDA": 88.7, "HSE06": 95.4, "methods_agree_on_the_sign": "yes"}, "the wurtzite phase's gap, in eV": {"r²SCAN+rVV10": 0.0, "r²SCAN": 0.0, "PBEsol": 0.0, "LDA": 0.0, "HSE06": 0.0, "methods_agree_on_the_sign": "too close to tell"}, "the wurtzite phase's last filled and first empty levels, in eV": {"HSE06": [0.0, 0.0]}}, "phases": {"wurtzite": {"search": "PET-MAD relaxed 17 starts, of which 17 kept this phase, and r²SCAN+rVV10 refined 1.", "r²SCAN+rVV10": {"a_A": 3.383, "c_A": 5.098, "c_over_a": 1.507, "mean_u": 0.3997, "least_and_most_buckling_of_a_column_A": [0.4, 0.6], "volume_per_cation_site_A3": 25.26, "by_element": {"Ga": {"coordination": 4.0, "bond_A": 1.966, "bader_charge_e": 1.64}, "Sc": {"coordination": 4.0, "bond_A": 2.087, "bader_charge_e": 1.89}, "N": {"coordination": 3.9, "bond_A": 2.018, "bader_charge_e": -1.76}}, "mean_stress_in_the_plane_GPa": 0.0}, "r²SCAN": {"a_A": 3.383, "c_A": 5.137}, "PBEsol": {"a_A": 3.38, "c_A": 5.09}, "LDA": {"a_A": 3.358, "c_A": 5.006}, "gap_eV": {"r²SCAN+rVV10": 3.07, "r²SCAN": 3.11, "PBEsol": 2.63, "LDA": 2.74, "HSE06": 3.85}}, "layered hexagonal (held flat)": {"r²SCAN+rVV10": {"a_A": 3.383, "c_A": 4.701, "c_over_a": 1.389, "mean_u": 0.5, "least_and_most_buckling_of_a_column_A": [0.0, 0.0], "volume_per_cation_site_A3": 23.29, "by_element": {"Ga": {"coordination": 3.3, "bond_A": 1.907, "bader_charge_e": 1.67}, "Sc": {"coordination": 4.3, "bond_A": 2.075, "bader_charge_e": 1.87}, "N": {"coordination": 3.6, "bond_A": 1.981, "bader_charge_e": -1.77}}, "mean_stress_in_the_plane_GPa": -17.3}, "r²SCAN": {"a_A": 3.383, "c_A": 4.736}, "PBEsol": {"a_A": 3.38, "c_A": 4.684}, "LDA": {"a_A": 3.358, "c_A": 4.618}, "gap_eV": {"r²SCAN+rVV10": 1.77, "r²SCAN": 1.81, "PBEsol": 1.36, "LDA": 1.29, "HSE06": 2.54}, "last_filled_and_first_empty_levels'_shifts_from_the_wurtzite_phase_eV": {"HSE06": [0.88, -0.44]}}}, "r²SCAN+rVV10_structure_of_the_wurtzite_phase": {"cell_A": [[10.149, 0.0, 0.0], [0.0, 11.719, 0.0], [0.0, 0.0, 10.196]], "fractional_positions": {"Ga": "0.9946 0.0040 0.0020; 0.1668 0.2428 0.0015; 0.9978 0.0086 0.5041; 0.1538 0.2545 0.5056; 0.9953 0.1740 0.7565; 0.1604 0.4118 0.7566; 0.9934 0.6634 0.2567; 0.9920 0.4934 0.5097; 0.9959 0.6606 0.7488; 0.3372 0.1750 0.2623; 0.5024 0.4120 0.2609; 0.5110 0.2503 0.5086; 0.5106 0.9198 0.2554; 0.5036 0.9215 0.7509; 0.8339 0.2505 0.0015; 0.6709 0.0049 0.5074; 0.8331 0.2501 0.5089; 0.6727 0.1683 0.7560; 0.8308 0.4142 0.7546; 0.6649 0.4938 0.0028; 0.8322 0.9122 0.2614; 0.6776 0.4991 0.5051; 0.8320 0.7410 0.5053; 0.6760 0.6618 0.7589", "Sc": "0.9971 0.1646 0.2459; 0.1603 0.4124 0.2421; 0.9948 0.4961 0.9872; 0.1609 0.7500 0.0020; 0.1596 0.9209 0.2446; 0.1538 0.7506 0.4933; 0.1646 0.9222 0.7500; 0.3367 0.0078 0.0075; 0.4997 0.2535 0.9928; 0.3380 0.0042 0.4830; 0.3306 0.1688 0.7335; 0.5067 0.4194 0.7373; 0.3361 0.4953 0.0003; 0.5016 0.7512 0.9860; 0.3361 0.6683 0.2543; 0.3278 0.4911 0.4920; 0.5125 0.7525 0.5065; 0.3276 0.6650 0.7405; 0.6766 0.9995 0.9929; 0.6654 0.1640 0.2492; 0.8288 0.4181 0.2498; 0.8399 0.7525 0.9949; 0.6681 0.6665 0.2417; 0.8377 0.9180 0.7311", "N": "0.9829 0.9958 0.1940; 0.1754 0.2389 0.1935; 0.9944 0.1692 0.4499; 0.1475 0.4123 0.4457; 0.0025 0.0179 0.6941; 0.1505 0.2560 0.6958; 0.9981 0.1684 0.9509; 0.1661 0.4033 0.9524; 0.9945 0.5080 0.1895; 0.1571 0.7454 0.2131; 0.9858 0.6538 0.4493; 0.1546 0.9251 0.4494; 0.9973 0.4952 0.7060; 0.1514 0.7495 0.6996; 0.0008 0.6642 0.9379; 0.1615 0.9257 0.9624; 0.3455 0.0085 0.2205; 0.4934 0.2539 0.2006; 0.3329 0.1852 0.4603; 0.5155 0.4126 0.4583; 0.3416 0.9940 0.6911; 0.5133 0.2460 0.7016; 0.3261 0.1715 0.9368; 0.5074 0.4215 0.9387; 0.3403 0.4941 0.2138; 0.4994 0.7613 0.1966; 0.3356 0.6684 0.4637; 0.5181 0.9223 0.4474; 0.3201 0.4911 0.6983; 0.5136 0.7516 0.7142; 0.3289 0.6648 0.9487; 0.5016 0.9229 0.9415; 0.6737 0.9906 0.1987; 0.8314 0.2515 0.1916; 0.6715 0.1667 0.4540; 0.8334 0.4111 0.4550; 0.6623 0.0074 0.7008; 0.8320 0.2519 0.7009; 0.6759 0.1710 0.9494; 0.8212 0.4090 0.9464; 0.6534 0.4940 0.1938; 0.8421 0.7542 0.2004; 0.6757 0.6588 0.4462; 0.8351 0.9147 0.4605; 0.6815 0.5054 0.6954; 0.8345 0.7391 0.6982; 0.6733 0.6551 0.9535; 0.8467 0.9205 0.9325"}}, "run_times": ["one phase's search with PET-MAD, and its r²SCAN+rVV10 relaxations in our DFT code (96 atoms): 161 s on 4 vCPUs (AMD EPYC).", "one phase's search with PET-MAD, and its r²SCAN+rVV10 relaxations in our DFT code (96 atoms): 159 s on 8 vCPUs (AMD EPYC).", "one phase's r²SCAN+rVV10 relaxations in our DFT code as a clamped film, with starts and steps from PET-MAD (96 atoms): 164 s on 8 vCPUs (AMD EPYC).", "one route's r²SCAN+rVV10 relaxations and elastic bands in our DFT code, with starts and steps from PET-MAD (96 atoms): 545 s on 8 vCPUs (AMD EPYC).", "r²SCAN+rVV10 single points in our DFT code, with a search for lower electronic states and Bader charges (96 atoms): 587 s on 16 vCPUs (Intel Xeon).", "the phases, bands and saddle relaxed again in r²SCAN, in our DFT code, with steps from PET-MAD (96 atoms): 499 s on 8 vCPUs (AMD EPYC).", "r²SCAN single points in our DFT code, with a search for lower electronic states (96 atoms): 161 s on 16 vCPUs (AMD EPYC).", "the phases, bands and saddle relaxed again in PBEsol, in our DFT code, with steps from PET-MAD (96 atoms): 442 s on 8 vCPUs (Intel Xeon).", "PBEsol single points in our DFT code, with a search for lower electronic states (96 atoms): 71 s on 16 vCPUs (Intel Xeon).", "the phases, bands and saddle relaxed again in LDA, in our DFT code, with steps from PET-MAD (96 atoms): 667 s on 8 vCPUs (Intel Xeon).", "LDA single points in our DFT code, with a search for lower electronic states (96 atoms): 31 s on 16 vCPUs (AMD EPYC).", "HSE06 single points in our DFT code, with a search for lower electronic states (96 atoms): 2,266 s on 16 vCPUs (Intel Xeon)."]}